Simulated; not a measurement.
{"formula": "Tl3Mn2VF9", "space_group": "P-3m1", "property": "magnetocrystalline anisotropy and orbital moments", "method": {"name": "r²SCAN with spin–orbit coupling, in the projected form, by second variation", "program": "dft", "known_error": "On insulators with first-row d³ or high-spin d⁵ ions in our tests, it missed the measured anisotropy by up to 0.35 meV per magnetic atom. On eight of those in the DFT code, second variation missed by up to 0.13 meV, which was half of that crystal's measured value, and gave the wrong sign for one with a tiny anisotropy. r²SCAN has no unique form for spins that can tilt. On 60 random magnets with small cells, in the DFT code but with older PAW data and coarser k-meshes, the spin–orbit part in its multicollinear form, which we trust less, differed from the projected form's by a median of 21%, and had the other sign for 6. In the projected form, second variation came within 10% of self-consistent runs for 56 of the 58 of those that had both."}, "notes": ["These values belong to the calculated collinear order, which may well not be the real one, and another order would have others.", "The anisotropy is for 0 K, and includes the dipolar energy. We haven't tested the orbital moments against measurements.", "An element's sites are numbered as they come in the structure.", "The remaining notes are on the crystal's structure and ground state.", "In our tests on five chlorides and bromides, the gap in r²SCAN with a U was up to 1.5 eV too narrow. We have tested no fluoride, whose gap may be several eV too narrow.", "With spin–orbit coupling a gap in r²SCAN+U is usually too narrow, so it needn't be nearer the real one than the gap without.", "r²SCAN+U can choose the wrong magnetic order, or give one to a crystal that really has none."], "caution": "Some of these results are doubtful; see the notes after them.", "values": {"anisotropy_constant_MJ_per_m3": -0.034, "anisotropy_energy_meV_per_magnetic_atom": -0.016, "easy_plane_at_right_angles_to": "c", "direction_is_clear_of_the_known_error": false, "spin_magnetisation_T": 0.15, "orbital_moments_μB": {"spins along c": {"V": -0.018}, "spins along a": {"V": -0.018}}}, "structure": {"cell": {"a": 5.976, "c": 7.318}, "sites": [["Tl", "1a", 0, 0, 0], ["Tl", "2d", "1/3", "2/3", 0.3349], ["Mn", "2d", "1/3", "2/3", 0.8321], ["V", "1b", 0, 0, 0.5], ["F", "3e", 0.5, 0, 0], ["F", "6i", 0.1656, 0.8344, 0.6648]], "relaxed_in": "r²SCAN+U (U = 1.7 eV on Mn and 1 eV on V)", "starting_structure": "a calculated one from the Alexandria database"}, "ground_state": {"method": "r²SCAN+U", "program": "dft", "energy_above_hull_meV_per_atom": 1, "magnetic_order": "ferrimagnetic", "kind_of_order_is_decided_in_this_method": false}, "notes_on_the_results": {"notes": ["In the calculated order, spins are opposed in half of the Mn–V pairs at 4.22 Å and in all of the Mn–Mn pairs at 4.24 Å. The real crystal's pattern can be another.", "Spin–orbit coupling is added to the collinear state by second variation. In r²SCAN the spin moments within atomic spheres are Mn ±4.24; V 2.27; F2 0.05 and −0.02 μB. This calculation leaves out the U, so its moments and gap differ from the ground state's. The magnetic atoms are taken to be those of Mn and V. Without spin–orbit coupling, and on a rough k-mesh, the gap is about 1.0 eV.", "The spins come out lying in the plane at right angles to c. Along c they cost 0.0160 meV per magnetic atom more, so K = −0.0339 MJ/m³, to within about 0.0002 from the k-points and their smearing. K is less than semilocal functionals usually miss by in an insulator, so which direction is easier isn't settled.", "In meV per magnetic atom, the energy along a less that along c is made of +0.0000 from spin–orbit coupling in second variation and −0.0159 from the dipolar fields between the atoms (without a sample's shape). Half the change in each element's spin–orbit energy is Tl −0.0006, Mn +0.0003, V +0.0004, F −0.0001. That splits what two elements cause together equally between them, and would add up to the first part if second order were exact.", "Orbital moments are means over a site's atoms, projected on orthogonalised (Löwdin) atomic orbitals, in second variation, and positive where parallel to the atom's spin.", "The anisotropy field 2|K|/M would be 0.55 T, but no field, magnetic hardness or energy product is given as a value, since K's sign isn't settled.", "The dipolar part is summed over the spin density of the run without spin–orbit coupling. It leaves out each atom's field on itself, taking an atom to be all the points that lie nearest to it.", "In its projected form, r²SCAN sees the spin density only along the direction that is being tested, so a tilt of the spins away from that direction has no exchange field.", "By the DFT code's own check, second variation's spin–orbit part may be off even in sign, through terms of higher order in the coupling or too coarse a k-mesh.", "The finest k-mesh has 800 points, with a smearing of 0.05 eV. The directions are compared by their free energies at that smearing. The PAW data and the cutoff, of 627 eV, are the defaults of the DFT code.", "The remaining notes are on the crystal's structure and ground state.", "The magnetic order is undecided, since the lowest states are too close to rank with confidence."]}, "run_times": {"this_property": ["r²SCAN single point, 2 runs (15 atoms, spin-polarised): 12 s (4×4×4 k-mesh) and 15 s (100 k-points) on 4 vCPUs (AMD EPYC).", "NumPy and SciPy, dipolar sum over the spin density: 7 s on 4 vCPUs (AMD EPYC).", "r²SCAN single point with force-theorem magnetic anisotropy, continued from the converged state (15 atoms, 100 k-points, 800-point k-mesh for the non-self-consistent bands, spin-polarised): 2.4 min on 4 vCPUs (AMD EPYC).", "Together these used 12 vCPU-minutes."]}}